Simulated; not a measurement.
{"formula": "Cu2AuGa", "space_group": "I-4m2", "property": "relaxed structure and formation energy", "method": {"name": "r²SCAN", "program": "our DFT code", "known_error": "On alloys and other crystals with few anions or none in our tests, it missed measured formation enthalpies by 0.05 eV per atom and volumes by 1.5% on average. Its competing phases and elements may have used any of our builds. Put on one zero, their energies agreed within 0.13 meV per atom in nine of ten, but about one magnetic run in fifty ended in another state."}, "notes": ["A learned potential took the relaxation's first steps, and DFT finished it. No distortion of lower symmetry was looked for, except any that an order of spins or orbitals brings, so the crystal may be unstable against one.", "The values with spin–orbit coupling rest on a further run, with no atom moved. All the others leave it out. In our tests on six compounds, our DFT code and VASP differed by 0.01 eV per atom on average in the coupling's effect on the formation energy.", "The hull is built from a list of measured and predicted phases of these elements, in the same method. Most of those were relaxed by a learned potential and then loosely by DFT, which in a few left the potential's cell as it was.", "In our tests the cohesive energies of 22 transition metals missed by 0.4 eV per atom on average, and a compound carries its elements' errors in proportion.", "The states at the Fermi level are averaged over about 0.1 eV.", "A label such as Cu1 counts that element's sites, in the structure's order.", "The formation energy is relative to fcc Cu, fcc Au and α-Ga."], "values": {"formation_energy_eV_per_atom": -0.1, "energy_above_hull_meV_per_atom": 22, "cohesive_energy_eV_per_atom": 3.61, "band_gap_eV": 0.0, "states_at_fermi_level_per_eV_per_atom": 0.3, "unenhanced_sommerfeld_coefficient_mJ_per_K2_per_mol_of_atoms": 0.72, "density_g_per_cm3": 11.84, "volume_Å3_per_atom": 13.81, "magnetic_order": "none", "formation_energy_with_spin_orbit_eV_per_atom": -0.114, "band_gap_with_spin_orbit_eV": 0.0, "states_at_fermi_level_with_spin_orbit_per_eV_per_atom": 0.31, "dimensions_of_bonding": 3, "is_polar": false, "nearest_neighbours_Å": {"Cu–Au": 2.68, "Cu–Ga": 2.68}, "neighbours": {"Cu1": "4 Au at 2.68 Å, 4 Cu at 2.70 Å and 4 Ga at 2.70 Å [cuboctahedron]", "Cu2": "4 Ga at 2.68 Å, 4 Cu at 2.70 Å and 4 Au at 2.70 Å [cuboctahedron]", "Au": "8 Cu (4 at 2.68 and 4 at 2.70 Å) and 4 Ga at 2.70 Å [cuboctahedron]", "Ga": "8 Cu (4 at 2.68 and 4 at 2.70 Å) and 4 Au at 2.70 Å [cuboctahedron]"}, "shortest_distances_of_other_pairs_Å": {"Au–Au": 3.78, "Ga–Ga": 3.78}, "lowest_mixture_of_other_formulas": [{"formula": "Cu3Au", "space_group": "Pm-3m", "share_of_atoms": 0.333, "formation_energy_eV_per_atom": -0.041, "structure_is_from": "the Materials Project"}, {"formula": "AuGa", "space_group": "Pnma", "share_of_atoms": 0.333, "formation_energy_eV_per_atom": -0.219, "structure_is_from": "the Materials Project"}, {"formula": "Cu3Ga", "space_group": "P6_3/mmc", "share_of_atoms": 0.333, "formation_energy_eV_per_atom": -0.105, "structure_is_from": "the Materials Project"}], "energy_above_that_mixture_meV_per_atom": 22}, "structure": {"cell": {"a": 3.784, "c": 7.716}, "sites": [["Cu", "2a", 0, 0, 0], ["Cu", "2c", 0, 0.5, 0.25], ["Au", "2b", 0, 0, 0.5], ["Ga", "2d", 0, 0.5, 0.75]], "relaxed_in": "r²SCAN", "before_relaxation": {"source": "a calculated one from the Alexandria database", "space_group": "I-4m2", "cell": {"a": 3.84, "c": 7.804}, "sites": [["Cu", "2a", 0, 0, 0], ["Cu", "2c", 0, 0.5, 0.25], ["Au", "2b", 0, 0, 0.5], ["Ga", "2d", 0, 0.5, 0.75]]}}, "notes_on_the_results": {"notes": ["Another structure of this formula, one from OQMD in space group Pmmn, lies 17 meV per atom below the crystal. That structure has a formation energy of −0.117 eV per atom and 13.8 Å³ per atom, and is listed with 8 atoms in its primitive cell. On its own mesh of k-points, that structure's gap is zero in r²SCAN.", "No lower state came from starting with parallel spins."]}, "run_times": {"relaxation_and_ground_state": ["The learned potential PET-MAD, first guess at the structure, which DFT may not use (4 atoms): 11 s on 4 vCPUs (AMD EPYC).", "Our DFT code, r²SCAN single point, 4 runs (4 atoms): from 6 s (600 k-points, light settings) to 10 s (600 k-points, spin-polarised, light settings) on 4 vCPUs (AMD EPYC), summing to 31 s.", "Our DFT code, r²SCAN relaxation (4 atoms, 800 k-points, 7 steps): 18 s on 4 vCPUs (AMD EPYC).", "Our DFT code, r²SCAN relaxation (4 atoms, 3,888 k-points, 7 steps): 20 s on 16 vCPUs (AMD EPYC).", "Our DFT code, r²SCAN single point with band energies (4 atoms, 864 k-points, bands at 301 k-points): 18 s on 4 vCPUs (AMD EPYC).", "Our DFT code, r²SCAN single point with density of states (4 atoms, 15×15×15 k-mesh): 27 s on 4 vCPUs (AMD EPYC).", "Our DFT code, r²SCAN+SOC single point with density of states (4 atoms, 15×15×15 k-mesh): 23 s on 16 vCPUs (AMD EPYC).", "Together these used 18 vCPU-minutes."]}}